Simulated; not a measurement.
{"step": "Si–H → bare Si + H in a nearby bond", "site": "a dangling bond on Si, backed by two Si and one O", "place": "0.6 Å into the Si from interface 1, the upper (001) face of Si under Al₂O₃", "stack": "Al₂O₃ on Si(001)", "series": ["H that leaves one passivated site, to end in a nearby bond (at H114, a dangling bond on Si, backed by two Si and one O) in a stack of Al₂O₃ on Si(001), by the charge", "the step X–H → bare X + H in a nearby bond (X is the site's own atom), at the dangling bonds in a stack of Al₂O₃ on Si(001)"], "model": "The clean cell has 255 atoms and is 10.9 × 10.9 Å in the plane. It repeats 17 Å of Si and 15 Å of amorphous Al₂O₃, with no vacuum. The cell is a periodic stack of 17 Å of Si(001), at its own r²SCAN lattice in the plane, and 15 Å of amorphous Al₂O₃, of about 3.2 g/cm³. The channel's two faces have 24 Si–O and 4 Si–H bonds, and 2 Si–Si between their own atoms. The film has just enough oxygen to close every shell. The learned potentials NEP89 and PET-MAD melted the film and cooled it over about 110 ps, with restraints that kept the faces' chosen bonds, the layers and a small dipole, and kept it from crystallising. It was chosen from several such quenches for a clean gap and a weak field in the channel, in r²SCAN. r²SCAN made and undid 12 defects in it, to let it settle, and relaxed its atoms and its period. A real interface has many local structures, and this is only one model. The disorder of so small a cell leaves a built-in field of about 0.7 V/nm in the film, in HSE06, which shifts its levels with depth.", "method": "Plane-wave PAW DFT in our DFT code, with waves that fade out about a cutoff of 510 eV and end at 561, the one k-point (¼, ¼, ¼) and 0.01 eV of Gaussian smearing. A model of springs sketched routes for this step, with its possible partners and the sides from which they meet. A learned potential followed those, and proposed 4 routes. The meta-GGA r²SCAN took a single point at each one's top, and relaxed the ends of each, with all atoms free in a fixed lattice. It ran a climbing-image nudged elastic band of five inner images on 2 of them, and the one with about the lowest top is given, with a preference for the named bonds and for low ends. The screened hybrid HSE06 then relaxed that route's ends and band again. The values in the double range-separated hybrid HISS are single points on HSE06's structures. The values in the GGA RPBE are single points on r²SCAN's structures. The periodic images of each stage's fitted dipole are removed by this study's own model of layered dielectrics. Every functional's start, top and end were solved with a search for lower electronic states. This is one step at one site of one model, and another mechanism can be lower. The energies have no vibrations, tunnelling or temperature.", "known_errors": "Against 10 measured activation energies of H₂'s reaction with dangling bonds and of the H's loss, with zero-point terms, HSE06 was 0.35 eV off on average (16% of their size). That missed our marks, but beat predicting no change between like cases. The others' mean misses were: HISS 0.36 eV (17%), r²SCAN 0.39 eV (18%). At the Si and Ge of a channel, its barriers counted from H₂ in the gas were on average 0.33 eV too low (21%), and its energies to free an H atom 0.48 eV too high (18%). Some of the measured barriers count from H₂ dissolved in the oxide, which could move that first error by 0.1 eV (6%) either way. Those are all in Si, SiGe, SiC or SiO₂, and no other material's, passivant's or step's energy was checked. In 162 cases drawn at random, a wider search from another seed found a top over 0.1 eV lower in r²SCAN for 11, by up to 1.05 eV (65% of its barrier). In 124 cases, VASP's r²SCAN barrier on the same structures differed by 0.01 eV on average (0.9%).", "notes": ["In r²SCAN the path passes a well of at least 0.24 eV, so it is more than one step, and only one of its tops was climbed."], "conventions": "The reaction energy is the end's less the start's. Each is this route's own local minimum, with the reactants or the products side by side, and their lowest form can lie well under it. Atoms keep their numbers in the clean stack, but for added ones and the site's own H, which follow those, and z runs across the layers. Each near atom is given in one periodic image, so a bond may cross the cell's edge. An IAO charge is an atom's charge in our DFT code's intrinsic atomic orbitals.", "bonds_in_HSE06": {"broken": ["Si92–Si100", "Si103–H256"], "formed": ["Si92–H256", "Si100–H256"]}, "barrier_eV": {"HSE06": 2.92, "HISS": 3.2, "r²SCAN": 2.85, "RPBE": 2.65}, "reverse_barrier_eV": {"HSE06": 0.78, "HISS": 0.85, "r²SCAN": 0.8, "RPBE": 0.74}, "reaction_energy_eV": {"HSE06": 2.14, "HISS": 2.35, "r²SCAN": 2.04, "RPBE": 1.91}, "agreement_of_the_functionals": {"spread_of_the_barrier": "0.55 eV, or 19% of HSE06's barrier", "all_give_the_reaction_energy_one_sign": true}, "paths": {"HSE06": {"distance_along_it_angstrom": [0.0, 0.74, 1.7, 2.16, 2.95, 3.91, 4.82], "uncorrected_energy_eV": [0.0, 0.37, 2.06, 2.07, 2.92, 2.4, 2.14], "lengths_angstrom": {"Si92–Si100": [2.32, 2.33, 2.32, 2.31, 2.59, 3.09, 3.03], "Si92–H256": [3.08, 2.59, 1.8, 1.65, 1.53, 1.57, 1.64], "Si100–H256": [3.76, 3.04, 2.65, 2.49, 1.78, 1.53, 1.57], "Si103–H256": [1.47, 1.48, 1.56, 1.63, 2.15, 2.88, 3.34]}}, "r²SCAN": {"distance_along_it_angstrom": [0.0, 0.91, 1.68, 2.26, 3.14, 4.1, 4.95], "uncorrected_energy_eV": [0.0, 0.75, 1.98, 1.75, 2.85, 2.3, 2.04], "lengths_angstrom": {"Si92–Si100": [2.32, 2.35, 2.32, 2.36, 2.61, 3.09, 3.05], "Si92–H256": [3.07, 2.36, 1.8, 2.0, 1.54, 1.57, 1.64], "Si100–H256": [3.73, 2.86, 2.65, 2.47, 1.77, 1.54, 1.57], "Si103–H256": [1.48, 1.47, 1.56, 1.49, 2.13, 2.88, 3.33]}}}, "hydrogen's_vibrations_in_r²SCAN": {"moving_atoms_with_all_others_held": ["H256"], "harmonic_modes_per_cm": {"start": [630, 785, 2224], "top": ["532i", 667, 1950], "end": [693, 925, 1969]}, "zero_point_energy_to_add_eV": {"barrier": {"H": -0.063, "D": -0.045}, "reverse_barrier": {"H": -0.06, "D": -0.043}, "reaction_energy": {"H": -0.003, "D": -0.002}}}, "rates": {"about": "Estimates as (kT/h) exp(−barrier/kT), with any zero-point term above, and with no entropy or tunnelling. They are for atoms that already lie as at that end, so the supply of a reactant isn't in them. A barrier under 0.15 eV has none, nor has a path with no top between its ends, or an end that is held or that lies over a dip. The isotope ratio is from the harmonic partition functions of the modes above. An error of 0.1 eV is a factor of 18 at 125 °C, and of 6 at 400 °C.", "forward at 125 °C": {"log10_per_second": {"HSE06": -23.2, "HISS": -26.8, "r²SCAN": -22.4, "RPBE": -19.8}, "spread_in_decades": 7.0, "rate_over_that_with_D_for_every_moving_H": 1.9}, "forward at 400 °C": {"log10_per_second": {"HSE06": -8.2, "HISS": -10.3, "r²SCAN": -7.7, "RPBE": -6.2}, "spread_in_decades": 4.1, "rate_over_that_with_D_for_every_moving_H": 1.6}, "reverse at 125 °C": {"log10_per_second": {"HSE06": 3.8, "HISS": 2.9, "r²SCAN": 3.6, "RPBE": 4.3}, "spread_in_decades": 1.4, "rate_over_that_with_D_for_every_moving_H": 1.8}, "reverse at 400 °C": {"log10_per_second": {"HSE06": 7.8, "HISS": 7.2, "r²SCAN": 7.6, "RPBE": 8.1}, "spread_in_decades": 0.9, "rate_over_that_with_D_for_every_moving_H": 1.5}}, "electrons_in_HSE06": {"gap of Si, eV": 1.13, "start": {"iao_charges": {"H256": -0.09, "Si103": 0.66, "Si92": -0.16, "Si100": 1.09}}, "top": {"iao_charges": {"H256": 0.02, "Si103": 0.34, "Si92": -0.01, "Si100": 1.16}, "localised orbitals over the valence edge of Si": [{"eV": 0.19, "spin": "both", "filling": 1.0, "largest_shares": {"Si103": 0.36, "Si93": 0.11, "Si92": 0.07, "O106": 0.06}}]}, "end": {"iao_charges": {"H256": -0.18, "Si103": 0.31, "Si92": 0.13, "Si100": 1.28}, "localised orbitals over the valence edge of Si": [{"eV": 0.22, "spin": "both", "filling": 1.0, "largest_shares": {"Si103": 0.38, "Si92": 0.12, "Si93": 0.06}}]}}, "ends_in_HSE06": {"start": [{"atom": "H256", "bonds_angstrom": {"Si103": 1.475}}, {"atom": "Si103", "bonds_angstrom": {"H256": 1.475, "O106": 1.66, "Si92": 2.329, "Si93": 2.333}, "bond_angles_degrees": [105.9, 106.8, 107.5, 110.3, 112.0, 114.2]}, {"atom": "Si92", "bonds_angstrom": {"Si87": 2.312, "Si100": 2.318, "Si103": 2.329, "Si84": 2.333}, "bond_angles_degrees": [101.0, 105.1, 107.9, 110.8, 114.4, 117.4]}, {"atom": "Si100", "bonds_angstrom": {"O111": 1.604, "O105": 1.657, "Si92": 2.318, "Si91": 2.335}, "bond_angles_degrees": [104.3, 105.3, 105.9, 110.8, 112.5, 117.5]}], "end": [{"atom": "H256", "bonds_angstrom": {"Si100": 1.566, "Si92": 1.638}, "bond_angles_degrees": [142.3]}, {"atom": "Si103", "bonds_angstrom": {"O106": 1.7, "Si92": 2.311, "Si93": 2.377}, "bond_angles_degrees": [90.4, 100.1, 108.0]}, {"atom": "Si92", "bonds_angstrom": {"H256": 1.638, "Si87": 2.308, "Si103": 2.311, "Si84": 2.334}, "bond_angles_degrees": [87.1, 88.5, 113.0, 114.2, 119.5, 123.5]}, {"atom": "Si100", "bonds_angstrom": {"H256": 1.566, "O111": 1.584, "O105": 1.622, "Si91": 2.301}, "bond_angles_degrees": [90.5, 101.6, 102.3, 112.0, 115.6, 126.5]}]}, "near_atoms_in_HSE06_angstrom": {"start": {"H256": [0.93, -1.59, 1.11], "Si92": [0.16, 0.02, -1.39], "Si100": [-1.32, 1.19, -0.04], "Si103": [1.7, -1.04, -0.01], "O111": [-0.41, 1.76, 1.14], "O105": [-2.43, 0.07, 0.49], "O106": [2.86, -0.03, 0.62], "Al137": [-0.27, 1.31, 2.8], "Si84": [-1.18, -1.43, -2.65], "O225": [1.43, 0.66, 2.97], "Si87": [1.53, 1.48, -2.56], "Si99": [-3.48, -1.14, 0.1], "O248": [-1.75, 0.53, 3.34], "Si91": [-2.55, 2.72, -1.3], "O238": [-1.5, -2.28, 2.95], "Al170": [2.26, -0.8, 3.4], "Si93": [2.84, -2.75, -1.13], "O233": [1.41, -2.25, 3.18], "Si104": [3.98, 1.16, 0.37], "Si75": [-2.62, -0.01, -3.87], "Al219": [-0.09, -2.53, 3.93], "Si79": [2.91, 0.02, -3.8], "O216": [-2.51, 3.09, 2.63], "Si76": [0.19, 2.74, -3.98], "Si83": [-4.01, 1.33, -2.49], "Si82": [-1.14, 4.05, -2.6], "Si88": [4.28, -1.37, -2.43]}, "top, those over 0.1 Å from the start": {"H256": [0.0, 0.0, 0.0], "Si92": [0.34, -0.19, -1.48], "Si103": [1.77, -1.16, 0.37], "O106": [2.97, 0.0, 0.53], "Al170": [2.21, -0.81, 3.3]}, "end, those over 0.1 Å from the start": {"H256": [-0.73, 0.82, -1.12], "Si92": [0.46, -0.25, -1.5], "Si100": [-1.55, 1.37, 0.09], "Si103": [1.61, -1.08, 0.32], "Si91": [-2.67, 2.82, -1.3], "Si93": [2.71, -2.66, -1.07]}}, "other_routes_in_r²SCAN": ["Its end relaxed to the start's bonds, or most of the way.", "Its top lies 0.07 eV over the given one's.", "Its end relaxed to the start's bonds, or most of the way."], "run_times": ["r²SCAN relaxation in our DFT code (255 atoms): 63 s on 16 vCPUs (AMD EPYC).", "r²SCAN single point with a search for lower states in our DFT code, 4 runs (255 atoms): 123 to 430 s each on 16 vCPUs (AMD EPYC, Intel Xeon).", "sketches of the reaction's routes from a model of springs: 4 s on 2 vCPUs (Intel Xeon).", "searches for saddles and their ends with a learned potential, and not DFT (255 atoms): 25 s on one shared H100.", "r²SCAN single point in our DFT code, 4 runs (255 atoms): 33 to 117 s each on 16 vCPUs (AMD EPYC, Intel Xeon).", "r²SCAN relaxation of a reaction's end in our DFT code, 8 runs (255 atoms): 79 to 287 s each on 16 vCPUs (AMD EPYC, Intel Xeon, Intel Xeon Platinum 8488C).", "r²SCAN elastic band in our DFT code, 2 runs (255 atoms): 1,074 to 1,439 s each on 16 vCPUs (Intel Xeon).", "HSE06 relaxation in our DFT code (255 atoms): 289 s on 16 vCPUs (AMD EPYC).", "HSE06 single point with a search for lower states in our DFT code (255 atoms): 433 s on 32 vCPUs (AMD EPYC).", "HSE06 relaxation of a reaction's end in our DFT code (255 atoms): 278 s on 16 vCPUs (Intel Xeon).", "HSE06 relaxation of a reaction's end in our DFT code (255 atoms): 15 s on one H100.", "HSE06 elastic band in our DFT code (255 atoms): 79 s on one H100.", "HSE06 single point with a search for lower states in our DFT code, 3 runs (255 atoms): 33 s each on one H100.", "HISS single point with a search for lower states in our DFT code, 3 runs (255 atoms): 48 to 50 s each on one H100.", "HISS single point with a search for lower states in our DFT code (255 atoms): 512 s on 32 vCPUs (AMD EPYC).", "RPBE single point with a search for lower states in our DFT code, 4 runs (255 atoms): 95 to 220 s each on 16 vCPUs (AMD EPYC 9755, Intel Xeon).", "r²SCAN displacements of hydrogen in our DFT code, 3 runs (255 atoms): 184 to 385 s each on 16 vCPUs (Intel Xeon)."]}